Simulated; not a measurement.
{"formula": "BaSiP2", "space_group": "C2/c", "property": "effective masses", "method": {"name": "r²SCAN+rVV10 without spin–orbit coupling or phonons, as the bare bands' conductivity masses, averaged over each edge's carriers at 300 K", "program": "The DFT code and BoltzTraP2 26.3.1", "known_error": "In our tests against HSE06 with spin–orbit coupling, r²SCAN's mean masses were 8% off for the electrons of 12 semiconductors and 13% off for the holes of nine, which were mostly too light."}, "notes": ["A carrier's mass is the harmonic mean over directions.", "The distance to the next band is the least at one k-point, among the states within 0.1 eV of the edge.", "Coordinates of k are in the reciprocal axes of the conventional cell."], "caution": "Some of these results are doubtful; see the notes after them.", "structure": {"cell": {"a": 10.402, "b": 10.402, "c": 14.737, "beta": 100.17}, "sites": [["Ba", "8f", 0.0362, 0.1872, 0.3944], ["Ba", "8f", 0.2148, 0.4379, 0.1097], ["Si", "8f", 0.1029, 0.1887, 0.6666], ["Si", "8f", 0.1446, 0.4362, 0.8334], ["P", "4e", 0, 0.4313, 0.25], ["P", "4e", 0, 0.9436, 0.25], ["P", "8f", 0.0442, 0.3128, 0.9275], ["P", "8f", 0.2065, 0.0623, 0.5754], ["P", "8f", 0.2438, 0.1878, 0.2498]], "relaxed_in": "r²SCAN+rVV10", "starting_structure": "a calculated one from the Alexandria database"}, "values": {"electron_mass_mₑ": 0.41, "electron_masses_by_direction_mₑ": {"at 3° from the normal to the ab plane": 0.9, "across that direction": 0.32}, "electron_density_of_states_mass_mₑ": 0.44, "effective_density_of_conduction_states_at_300_K_per_cm3": 7.3e+18, "conduction_bottom_at": "Γ", "distance_to_the_next_conduction_band_eV": 0.27, "hole_mass_mₑ": 2.1, "hole_masses_by_direction_mₑ": {"along b": 1.5, "at 4° from a": 1.6, "at 4° from the normal to the ab plane": 6.7}, "hole_density_of_states_mass_mₑ": 6.7, "effective_density_of_valence_states_at_300_K_per_cm3": 4.4e+20, "valence_top_at": "near k = (0.27, 0.3, −0.07)", "distance_to_the_next_valence_band_eV": 0.0}, "ground_state": {"method": "r²SCAN+rVV10", "program": "dft", "energy_above_hull_meV_per_atom": 0, "magnetic_order": "none"}, "notes_on_the_results": {"notes": ["HSE06 puts the valence top at zone-boundary point k = (0.5, 0.5, 0), so the holes' masses may differ from these.", "The remaining notes are on the crystal's structure and ground state.", "An estimate puts this formula's other structure higher. It rests on a stored DFT result in the DFT code's r²SCAN, shifted by a fit to the scale of the DFT code's r²SCAN+rVV10. Only the shift depends on a structure that a learned potential relaxed.", "At its size, the gap in r²SCAN+rVV10 is typically 20 to 40% too narrow, by our tests, and can be under half the real one."]}, "run_times": {"this_property": ["r²SCAN+rVV10 single point with band energies, 7 runs (32 atoms, 30 k-points): from 12 s (bands at 1 k-point) to 2.0 min (bands at 320 k-points) on 16 vCPUs (AMD EPYC), summing to 7.7 min.", "BoltzTraP2, band interpolation and Boltzmann transport (32 atoms, 11 bands, 698 irreducible k-points): 12 s on 4 vCPUs (AMD EPYC).", "Together these used 2.1 vCPU-hours."]}}